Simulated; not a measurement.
{"material": "amorphous Si₁₇Sb₁₄Te₆₉", "family": "chalcogenide glasses", "design": {"Ge": 0, "As": 0, "Sb": 14, "Si": 17, "Ga": 0, "chalcogens": {"Te": 100}}, "nominal_atomic_percent": {"Si": 17, "Sb": 14, "Te": 69.0}, "method": "One small cell of this glass, which a learned potential quenched from the melt. r²SCAN-D3 in the DFT code relaxed the atoms without spin, in a cell whose volume the potential had set, and HSE06 was run on the result. A gap lies between a cell's highest filled and lowest empty levels at Γ. The gap without tail states leaves about four orbitals per hundred atoms out of each band. The formation energy is from the elements' crystals, with no correction. The quench is many orders of magnitude faster than any real melt's, and the glass has no hydrogen or pores, so a deposited film may be denser or lighter. This composition may crystallise or unmix when it is really melted. In tests r²SCAN-D3 lowered the potential's resting cells by 20 to 75 meV/atom, so the potential's structures are approximate. No glass with Sb and without Ge was compared with measurements. In such selenides this potential has given Sb four Se at 2.72 Å, where measured Ge–Ga–Sb–Se glasses have three at 2.58 Å, so this network may be its artefact.", "check_against_measurements": "None of these values has been checked against measurements.", "atoms_in_the_cell": {"Sb": 12, "Si": 14, "Te": 57}, "shows_crystalline_order": false, "formation_energy_ev_per_atom": 0.014, "r2scan_gap_ev": 0.938, "r2scan_gap_without_tail_states_ev": 1.23, "hse06_gap_ev": 1.286, "hse06_gap_without_tail_states_ev": 1.607, "relaxation": {"converged": true, "steps": 17, "energy_change_ev": -2.602, "largest_force_left_ev_per_angstrom": 0.048}, "structure_from_the_learned_potential": {"cubic_cell_side_angstrom": 14.43, "positions_angstrom": {"Sb": [[3.961, 2.393, 5.358], [0.124, 1.953, 11.098], [5.011, 6.791, 13.576], [7.041, 0.201, 7.533], [14.32, 14.39, 3.364], [10.663, 8.207, 8.383], [5.372, 6.442, 5.214], [8.687, 4.074, 0.963], [9.882, 3.032, 6.523], [8.391, 9.138, 12.1], [4.183, 13.434, 1.91], [1.194, 10.317, 6.525]], "Si": [[13.192, 9.544, 12.079], [5.96, 12.29, 11.353], [6.607, 12.313, 13.59], [13.878, 1.95, 6.328], [7.39, 10.029, 4.396], [5.913, 13.53, 3.892], [12.417, 3.262, 14.356], [6.588, 2.483, 8.743], [13.261, 11.777, 9.633], [0.633, 9.131, 13.467], [4.865, 12.392, 5.672], [6.353, 3.87, 12.174], [9.047, 6.736, 5.53], [3.254, 11.073, 13.253]], "Te": [[8.805, 3.476, 12.601], [4.957, 4.059, 7.669], [13.684, 5.175, 8.528], [13.794, 9.241, 9.614], [9.389, 1.524, 2.069], [8.957, 11.497, 13.586], [14.325, 6.99, 4.231], [11.214, 5.497, 6.025], [1.004, 6.188, 10.444], [9.707, 10.651, 9.418], [4.304, 14.001, 7.565], [7.955, 12.21, 3.19], [11.321, 5.103, 1.233], [9.647, 8.865, 4.278], [7.677, 7.393, 14.324], [7.78, 13.589, 10.175], [0.782, 13.253, 9.243], [12.29, 9.274, 1.309], [6.477, 10.669, 6.654], [1.938, 7.582, 6.199], [2.948, 7.434, 1.546], [0.628, 14.149, 6.094], [0.458, 3.26, 0.542], [6.578, 1.513, 4.392], [13.085, 2.413, 3.993], [5.44, 1.865, 10.931], [6.146, 0.145, 0.18], [2.876, 11.373, 4.454], [3.216, 10.468, 8.569], [5.848, 5.973, 10.879], [13.755, 9.599, 3.836], [7.673, 5.066, 4.256], [5.216, 10.546, 0.369], [3.905, 7.8, 8.392], [5.129, 4.06, 14.374], [0.574, 6.896, 0.258], [11.98, 1.727, 7.963], [5.977, 9.872, 10.638], [11.468, 0.934, 0.365], [11.401, 7.978, 12.912], [11.78, 12.017, 1.281], [8.793, 3.665, 9.085], [12.399, 3.657, 11.878], [2.784, 1.314, 2.64], [0.791, 0.871, 13.624], [5.67, 8.559, 3.271], [7.965, 7.412, 7.69], [1.239, 11.24, 0.315], [2.228, 3.857, 11.221], [12.539, 11.979, 12.087], [2.651, 8.979, 11.936], [11.963, 12.74, 3.924], [1.113, 3.722, 7.026], [10.527, 6.531, 10.6], [11.48, 12.193, 7.899], [3.561, 13.041, 11.691], [3.752, 4.725, 3.69]]}}, "structure_relaxed_by_dft": {"cubic_cell_side_angstrom": 14.43, "positions_angstrom": {"Sb": [[4.031, 2.086, 5.202], [0.584, 2.212, 11.081], [5.364, 6.782, 14.128], [7.075, 14.387, 7.812], [0.029, 0.16, 3.161], [10.413, 8.469, 8.189], [5.299, 6.199, 5.347], [8.811, 4.284, 0.984], [9.935, 2.755, 6.462], [8.437, 8.89, 12.102], [4.325, 13.4, 1.769], [1.011, 10.319, 6.258]], "Si": [[13.025, 9.843, 11.865], [6.114, 12.248, 11.561], [6.796, 12.092, 13.765], [14.025, 2.011, 6.256], [7.094, 9.559, 4.401], [5.875, 13.172, 3.902], [12.78, 3.571, 14.402], [6.535, 2.36, 8.746], [13.034, 11.931, 9.46], [0.526, 9.462, 13.18], [4.777, 12.063, 5.676], [6.489, 3.886, 12.446], [8.969, 6.419, 5.743], [3.303, 11.143, 13.339]], "Te": [[8.926, 3.357, 12.71], [4.987, 3.859, 7.57], [13.762, 5.385, 8.452], [13.324, 9.389, 9.403], [9.684, 1.881, 2.251], [9.126, 11.217, 13.553], [14.37, 7.24, 3.531], [11.21, 5.261, 6.005], [1.102, 6.346, 10.352], [9.285, 10.852, 9.182], [4.378, 13.655, 7.631], [7.827, 11.69, 3.235], [11.478, 5.377, 1.116], [9.439, 8.566, 4.494], [7.996, 7.575, 0.226], [7.838, 13.773, 10.565], [0.826, 13.049, 9.175], [11.493, 9.759, 1.385], [6.062, 10.11, 6.648], [1.761, 7.561, 6.175], [2.01, 7.391, 1.692], [0.866, 14.295, 5.84], [0.809, 3.564, 0.599], [6.688, 1.076, 4.541], [13.428, 2.679, 3.919], [5.346, 2.036, 11.068], [6.639, 14.367, 0.403], [2.751, 11.419, 4.315], [2.302, 10.566, 8.746], [5.881, 6.11, 11.383], [13.31, 9.819, 3.612], [7.617, 4.741, 4.491], [5.228, 10.394, 0.392], [3.168, 7.546, 8.6], [5.384, 3.94, 0.283], [0.145, 7.143, 14.109], [12.144, 1.679, 7.894], [6.077, 9.896, 10.679], [11.596, 1.311, 0.362], [11.507, 7.957, 12.679], [11.821, 12.558, 1.164], [8.914, 3.186, 9.119], [12.854, 3.872, 11.857], [3.057, 1.333, 2.475], [1.011, 1.188, 13.673], [5.4, 8.081, 3.186], [7.902, 7.041, 7.912], [1.145, 11.466, 0.175], [2.865, 3.99, 10.931], [12.293, 12.247, 11.866], [2.718, 9.118, 11.963], [12.063, 13.017, 3.871], [1.218, 3.665, 7.251], [10.949, 6.616, 10.297], [11.148, 12.438, 7.867], [3.772, 13.145, 11.89], [3.744, 4.499, 3.737]]}}, "run_times": ["a learned potential's quench at 0.5 K/ps in LAMMPS, 4 melts to a run, 4 runs (400 atoms): 5,783 to 5,879 s each on 4 vCPUs (AMD EPYC).", "a learned potential's quench of 6 small cells in LAMMPS (83 atoms): 315 s on 4 vCPUs (AMD EPYC).", "r²SCAN-D3 relaxation, 6 runs (76 to 83 atoms): 145 to 356 s each on 16 vCPUs (AMD EPYC).", "r²SCAN-D3 single point, 6 runs (76 to 83 atoms): 10 to 16 s each on 16 vCPUs (AMD EPYC).", "HSE06 single point, 6 runs (76 to 83 atoms): 30 to 55 s each on 16 vCPUs (AMD EPYC)."]}